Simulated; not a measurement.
{"material": "amorphous Ti₇₁Bi₂₉ oxide", "nominal_atomic_percent": {"Bi": 10.16, "O": 64.97, "Ti": 24.87}, "how_its_cells_were_made": "The learned potential PET-MAD-S 1.6 cooled 6 melts of about 99 atoms (starting temperature 3500 to 4200 K) at 77 to 92 K/ps, with its pressure corrected to DFT's, to 45% of their starting temperature, and then to 300 K in a few ps. VASP, in r²SCAN+rVV10 without spin, then relaxed each glass's atoms and volume at 0 K. Springs kept the hot anions from pairing. So fast a quench leaves more disorder than a real glass has, and the composition may really crystallise or unmix.", "cell": "Number 1 of 6. One cell's values scatter about the glass's.", "atoms_in_the_cell": {"Bi": 10, "O": 65, "Ti": 25}, "structure": {"method": "A learned potential's quench, last relaxed in r²SCAN+rVV10 by our DFT code.", "cubic_cell_side_angstrom": 10.803, "positions_angstrom": {"Bi": [[6.91, 5.03, 6.14], [3.32, 10.51, 9.53], [8.83, 0.72, 3.0], [7.02, 8.53, 8.49], [3.57, 7.47, 6.91], [5.89, 10.44, 1.43], [4.18, 7.35, 0.22], [3.03, 3.7, 0.77], [10.39, 4.81, 0.8], [7.58, 7.89, 4.03]], "O": [[1.41, 4.43, 2.04], [4.44, 4.52, 2.16], [3.56, 0.67, 0.88], [1.19, 7.35, 6.51], [8.61, 6.36, 1.42], [0.07, 10.51, 0.61], [8.66, 0.4, 5.39], [7.0, 10.55, 3.63], [3.33, 3.79, 9.26], [3.0, 5.44, 7.54], [8.19, 5.83, 4.43], [3.83, 7.07, 2.63], [5.46, 5.09, 10.27], [8.26, 4.21, 10.52], [2.67, 3.38, 4.23], [9.5, 5.15, 6.92], [8.47, 9.34, 10.04], [0.78, 9.21, 9.14], [10.16, 1.24, 9.58], [5.72, 1.39, 5.89], [10.57, 7.78, 0.36], [6.91, 4.81, 2.2], [7.26, 7.07, 10.28], [9.75, 7.72, 5.45], [0.66, 3.63, 9.84], [9.69, 10.29, 7.67], [6.2, 2.58, 0.71], [2.27, 8.35, 0.76], [3.07, 7.77, 9.1], [7.51, 1.82, 9.21], [2.25, 5.71, 10.62], [3.63, 3.09, 6.46], [1.69, 10.08, 2.63], [8.81, 7.57, 7.98], [0.52, 6.36, 8.79], [10.77, 2.17, 4.77], [0.53, 10.08, 5.39], [3.47, 9.96, 7.21], [0.67, 4.6, 5.04], [9.93, 4.15, 2.92], [5.51, 3.97, 4.53], [7.52, 2.51, 3.05], [4.77, 1.15, 8.95], [8.4, 3.47, 5.28], [6.0, 3.55, 7.75], [1.33, 0.92, 7.19], [6.77, 8.85, 5.84], [2.68, 8.83, 4.92], [6.86, 8.49, 1.69], [1.79, 1.45, 9.9], [6.92, 10.73, 7.53], [3.15, 0.83, 4.75], [8.01, 0.63, 0.98], [1.46, 1.85, 2.14], [4.59, 1.9, 3.01], [9.9, 2.2, 7.28], [5.77, 6.68, 4.49], [0.97, 7.77, 3.21], [4.19, 9.83, 2.82], [9.43, 9.06, 2.31], [9.83, 2.54, 0.92], [5.06, 9.3, 10.43], [5.44, 6.28, 7.75], [3.27, 5.82, 5.07], [1.12, 3.73, 7.37]], "Ti": [[6.14, 1.57, 7.98], [0.49, 1.45, 0.46], [7.98, 2.23, 0.03], [0.96, 3.36, 3.56], [3.02, 0.65, 2.54], [4.39, 2.35, 4.99], [1.78, 4.87, 8.95], [2.37, 10.57, 5.97], [0.61, 8.23, 5.01], [5.86, 3.13, 2.37], [0.35, 8.91, 1.75], [2.39, 4.37, 5.93], [10.11, 3.57, 6.02], [2.87, 8.58, 3.11], [10.16, 6.8, 7.18], [4.83, 4.7, 8.57], [8.27, 4.27, 3.49], [7.13, 5.41, 0.36], [10.02, 10.18, 9.46], [0.69, 2.17, 8.46], [6.9, 10.65, 5.62], [10.23, 0.55, 6.33], [8.4, 8.03, 0.77], [1.29, 7.67, 9.95], [4.5, 5.68, 3.73]]}}, "density": {"method": "The volume that VASP's r²SCAN+rVV10 gave after the learned potential's quench.", "known_error": "It was 4% from the measured density (root mean square) in 45 oxide glasses and dense films.", "g_per_cm3": 5.7}, "thermal_conductivity": {"method": "Calculated by the harmonic theory of Allen and Feldman, in r²SCAN+rVV10 without spin, by our plane-wave PAW DFT code. That relaxed the cell's atoms again at its volume, to 0.003 eV/Å, and found its force constants by perturbation theory, at 500 eV and Γ. They were interpolated to 4×4×4 wavevectors, with the long-ranged forces of the Born charges. A mode's diffusivity sums its couplings to the others by the heat flux, and we gave that sum's delta function a Gaussian's standard deviation of 1.1 meV, which is four spacings of the lower half of the modes. The modes have Bose–Einstein statistics, and the structure is frozen at every temperature. Anharmonicity, the long free paths of sound waves, any electrons' heat and a film's interfaces are left out.", "known_error": "It usually reads low, and it failed its check on films. For about 55 bulk oxide glasses at room temperature, it gave a median 0.8 of the measured value, and 0.65 to 1.1 for eight in ten. About a quarter of those were measured as diffusivities, which we multiplied by our own heat capacities. For 19 oxide and nitride films the median was 0.8 too, but that range was 0.5 to 1.6, and it predicted the changes between one laboratory's films no better than assuming none. In–Zn and In–Ga–Zn oxides read 0.45 to 0.75, and no oxide of Hf or Zr could be checked. Other temperatures are nearly unchecked, and the cold values can be much lower still, as Si₃N₄'s was at 100 K.", "at_300_k_w_per_m_k": 0.894, "along_x_y_and_z_at_300_k_w_per_m_k": [0.849, 0.88, 0.951], "by_temperature_w_per_m_k": {"100 K": 0.398, "150 K": 0.583, "200 K": 0.722, "250 K": 0.822, "300 K": 0.894, "400 K": 0.984, "500 K": 1.03, "600 K": 1.06}}, "dielectric_response": {"method": "Perturbation theory in r²SCAN+rVV10 by our DFT code, on a shifted 2×2×2 mesh, with the ions' part from the harmonic modes at Γ. One soft mode can dominate that part in a cell.", "known_error": "These weren't themselves checked against measurements. In 356 oxide cells both constants were a median 2% above those of a method in VASP, whose static constant erred by about 25% against measured oxides. That one was 1.6 to 1.8 times too high for five of nine films with much La or Zr, and only 0.4 to 0.6 of the four highest measured constants, those of Nb₂O₅, SrTa₂O₆, LaLuO₃ and a bismuth borate.", "electronic_dielectric_constant": 5.62, "static_dielectric_constant": 36.5, "mean_born_charges_e": {"Bi": 4.82, "O": -2.71, "Ti": 5.13}}, "run_times": ["r²SCAN+rVV10 relaxation, perturbation theory with a field and Allen–Feldman sums in our DFT code (100 atoms): 702 s on 16 vCPUs (AMD EPYC)."]}